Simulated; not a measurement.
{"material": "amorphous SiO₂/largely crystalline HfO₂ with an oxide layer of 75% Ti and 25% W", "family": "dipole layers between amorphous silica and largely crystalline hafnia", "design": {"dopant": "W", "codopant": "Ti", "share": 75}, "added_cations_1e14_per_cm2": {"Ti": 5.44, "W": 1.81}, "method": "Learned potentials made this structure. NEP89 quenched the two films, and PET-MAD relaxed them, and then, with every mass set to 25 u, melted the middle of the stack at 5000 K, held it at 3200 K for 4.5 ps, cooled it to 1400 K in 9 ps and then to 100 K, and relaxed it. r²SCAN at 500 eV (PAW, Γ point, dipole correction) then relaxed it for up to 12 steps, towards 0.12 eV/Å. Atoms tagged 0 stayed where the potentials put them, and those tagged 2 moved as one body. The undoped stacks' and crystalline oxides' values were calculated beforehand in the DFT code, with the same PAW files. A threshold shift is the vacuum step of a blank, which is the same stack with a layer of HfO₂, less this stack's.", "check_against_measurements": "This method missed its check: for six elements, differences between mean shifts were 0.32 V off, where 0.25 was allowed and predicting no change gives 0.44. That supports a large change's direction, and not its size. The other quantities are unchecked. Measured with Ti alone, in other stacks: about +0.25 V for 1 nm of its oxide (Maeng et al., Applied Physics Letters 96, 082905, 2010). No measured shift was compared for W.", "limits": "There is no silicon channel, gate metal or fixed charge, and the layer was put at the interface by hand. The potentials have no explicit long-range electrostatics. PET-MAD's energies favour large dipoles more than r²SCAN's do, so it probably exaggerates differences between layers. The slab's free faces can set its gap. The melt's height is fixed by an assumed volume for each oxide, which the added thickness mostly repeats.", "note": "This is one small glass. Its step scatters from glass to glass by 0.6 to 1.2 V, depending on the layer, so only the mean of many is a prediction. A state's shares are as the DFT code divides it among the atoms, and another division would give other shares.", "zero_of_the_shifts": "The blank only adds HfO₂ to HfO₂, which should shift nothing, yet its vacuum step lies 0.26 ± 0.05 V from that of the stack with no layer, for an unknown cause. So the zero of these shifts is unsure by about that much, and those from the blank were mostly more negative than the measured ones. This layer's mean shift is negative from the blank and positive from the stack with no layer, so the calculation doesn't show which way it moves a threshold.", "threshold_shift_of_all_cells_V": {"mean": -0.244, "standard_error": 0.078, "cells": 125, "mean_from_the_stack_with_no_layer": 0.011}, "r2SCAN": {"vacuum_step_hafnia_less_silica_eV": -0.903, "slab_gap_eV": 2.95, "highest_filled_state_shares": {"Si": 0.0, "O": 0.95, "Hf": 0.04, "Ti": 0.01, "W": 0.0}, "lowest_empty_state_shares": {"Si": 0.01, "O": 0.3, "Hf": 0.01, "Ti": 0.33, "W": 0.35}, "threshold_shift_V": -0.891, "largest_force_left_eV_per_angstrom": 0.074, "dopants": {"Ti": {"effective_coordination_number": 4.1, "oxygen_bond_angstrom": 1.848, "share_of_its_oxygens_on_Si": 0.15, "share_of_its_oxygens_on_Hf": 0.45}, "W": {"effective_coordination_number": 4.2, "oxygen_bond_angstrom": 1.807, "share_of_its_oxygens_on_Si": 0.33, "share_of_its_oxygens_on_Hf": 0.33}}, "Si_O_Si_bridges": 45, "oxygens_on_one_Si": 6, "O_O_bonds": 0}, "structure_from_the_learned_potentials": {"cell_angstrom": [10.5, 10.5, 29.0], "elements": "Si O O Si O O Si O O O O O O O O O O O Si Si O Si O O O O Si Si O O Si O O Si Si O Si O Si Si O O O O Si Si O O O O O O O Si Si O O O Si Si Si O O Si O O O Si O O O Si O O O O Hf O O O O Hf O O O O Hf O O O O O O Hf O Hf O O Hf O O O O Hf Hf Hf Hf Hf O Hf Hf Hf Hf O Hf Hf Hf O Hf O O O O Hf O Hf O O O O O O O O O O Hf O O Hf O Hf O O Ti O O O Ti O O O O O Ti O Ti O O W O O O O Ti Ti O O O W", "tags": "00100110100011011001000010011011101100100111100001101101110010010111010111121121111211222212122221221222112121112122112211122111221212221122211211111111111111111111111111", "positions_angstrom": [[9.808, 4.388, 5.992], [6.827, 3.411, 7.786], [9.824, 6.382, 11.762], [0.954, 9.727, 6.44], [6.502, 7.398, 5.444], [5.062, 6.807, 9.828], [2.922, 4.45, 9.1], [2.878, 5.903, 8.348], [8.719, 7.602, 9.736], [0.759, 0.532, 5.454], [5.803, 4.938, 5.996], [9.678, 7.114, 7.448], [4.85, 5.766, 12.211], [4.725, 0.807, 11.524], [9.866, 4.404, 7.607], [3.028, 8.317, 9.192], [10.119, 1.212, 11.989], [4.779, 7.23, 7.281], [6.358, 0.833, 6.428], [8.993, 0.22, 11.26], [8.28, 4.0, 5.598], [10.03, 7.358, 5.885], [0.396, 3.266, 5.5], [7.738, 0.859, 7.327], [6.092, 4.442, 10.148], [0.888, 8.255, 5.759], [6.811, 3.658, 6.19], [10.17, 7.219, 10.406], [2.812, 9.691, 11.33], [4.859, 0.7, 7.144], [0.018, 4.64, 9.045], [2.637, 7.088, 11.565], [2.381, 5.004, 13.138], [3.263, 0.778, 7.578], [5.808, 3.358, 9.026], [3.148, 4.632, 10.686], [3.914, 7.117, 8.624], [10.159, 9.804, 7.462], [6.137, 1.573, 11.366], [6.037, 6.415, 6.639], [4.265, 3.652, 8.605], [1.379, 2.719, 13.772], [6.096, 1.98, 9.792], [1.434, 3.802, 8.988], [3.21, 5.636, 11.931], [0.844, 1.93, 6.305], [7.196, 6.24, 7.798], [6.655, 10.052, 5.447], [10.175, 5.834, 5.318], [2.196, 1.627, 11.582], [0.46, 6.149, 9.463], [2.39, 1.992, 6.868], [0.677, 8.464, 10.525], [3.267, 0.658, 10.842], [7.415, 8.677, 5.841], [8.968, 9.261, 12.002], [9.312, 4.353, 10.119], [3.232, 0.871, 9.223], [9.21, 0.554, 7.974], [8.287, 7.394, 8.216], [1.053, 1.499, 12.734], [6.299, 2.237, 5.583], [8.869, 8.301, 5.197], [2.289, 8.362, 10.646], [10.222, 1.77, 7.504], [7.378, 5.989, 11.437], [7.491, 0.747, 11.596], [5.856, 5.832, 10.881], [7.6, 8.695, 7.483], [9.144, 0.353, 9.614], [2.43, 9.941, 7.108], [8.8, 5.13, 11.482], [6.043, 2.901, 19.716], [0.906, 8.474, 18.057], [6.094, 5.642, 20.157], [6.135, 9.161, 23.792], [6.106, 4.346, 18.284], [9.606, 8.193, 19.854], [2.637, 9.164, 23.794], [2.112, 4.341, 16.12], [4.4, 8.535, 18.089], [9.737, 9.669, 18.429], [6.346, 6.605, 15.985], [4.382, 6.758, 21.79], [0.97, 5.734, 18.235], [0.896, 0.451, 18.308], [4.38, 2.76, 23.366], [9.633, 6.722, 23.751], [0.884, 9.483, 21.981], [2.633, 3.909, 23.803], [0.997, 8.107, 14.876], [6.131, 1.468, 23.737], [2.587, 2.969, 19.964], [2.634, 0.098, 22.26], [0.876, 1.512, 21.781], [6.136, 0.099, 22.264], [4.379, 1.508, 21.78], [6.352, 7.628, 13.433], [9.635, 0.102, 22.267], [9.635, 9.166, 23.798], [9.582, 5.648, 20.048], [4.384, 9.481, 21.975], [7.884, 1.512, 21.784], [4.385, 8.014, 23.37], [0.82, 1.867, 19.702], [7.929, 1.844, 19.623], [0.881, 2.76, 23.371], [2.529, 4.425, 18.45], [6.128, 3.909, 23.793], [0.902, 7.082, 19.664], [7.866, 7.048, 19.705], [9.676, 4.468, 18.343], [7.886, 8.015, 23.371], [6.228, 8.211, 19.72], [6.132, 5.349, 22.27], [2.632, 5.35, 22.276], [4.426, 7.004, 19.617], [0.8, 3.237, 18.149], [0.884, 8.017, 23.376], [9.632, 1.47, 23.741], [7.695, 9.987, 14.462], [2.66, 8.15, 19.867], [4.348, 0.56, 18.084], [9.634, 5.352, 22.277], [7.887, 6.76, 21.788], [2.615, 9.63, 18.432], [9.562, 0.38, 20.11], [6.136, 0.37, 20.0], [7.884, 4.234, 21.983], [7.888, 9.483, 21.978], [2.662, 5.644, 20.139], [2.634, 6.721, 23.747], [7.558, 5.81, 18.168], [2.63, 1.467, 23.731], [0.883, 4.236, 21.989], [6.137, 6.719, 23.741], [6.045, 9.74, 18.306], [2.718, 0.361, 20.119], [4.379, 4.232, 21.978], [7.882, 2.763, 23.37], [9.631, 3.911, 23.803], [4.27, 1.814, 19.714], [9.612, 2.922, 19.996], [0.88, 6.763, 21.793], [5.799, 6.104, 14.382], [1.18, 0.16, 13.724], [8.186, 2.085, 14.978], [6.217, 2.696, 12.544], [7.964, 8.488, 13.485], [8.046, 0.447, 18.005], [3.74, 2.302, 15.075], [6.126, 0.431, 16.389], [2.432, 10.006, 16.278], [9.871, 10.173, 16.162], [8.185, 6.812, 16.443], [9.367, 5.503, 16.58], [4.86, 1.927, 16.548], [4.053, 3.001, 17.95], [7.009, 4.805, 14.23], [2.801, 3.84, 14.621], [8.107, 8.318, 17.713], [4.352, 5.564, 18.176], [8.839, 3.951, 12.574], [4.279, 4.928, 14.721], [7.572, 3.241, 13.655], [7.944, 0.554, 15.86], [7.988, 3.293, 18.166], [8.717, 7.537, 14.788], [5.999, 3.226, 16.487], [0.974, 9.745, 15.303]]}, "structure_after_r2SCAN": {"cell_angstrom": [10.5, 10.5, 29.0], "elements": "Si O O Si O O Si O O O O O O O O O O O Si Si O Si O O O O Si Si O O Si O O Si Si O Si O Si Si O O O O Si Si O O O O O O O Si Si O O O Si Si Si O O Si O O O Si O O O Si O O O O Hf O O O O Hf O O O O Hf O O O O O O Hf O Hf O O Hf O O O O Hf Hf Hf Hf Hf O Hf Hf Hf Hf O Hf Hf Hf O Hf O O O O Hf O Hf O O O O O O O O O O Hf O O Hf O Hf O O Ti O O O Ti O O O O O Ti O Ti O O W O O O O Ti Ti O O O W", "tags": "00100110100011011001000010011011101100100111100001101101110010010111010111121121111211222212122221221222112121112122112211122111221212221122211211111111111111111111111111", "positions_angstrom": [[9.808, 4.388, 5.992], [6.827, 3.411, 7.786], [9.84, 6.434, 11.744], [0.954, 9.727, 6.44], [6.502, 7.398, 5.444], [5.062, 6.853, 9.816], [2.914, 4.444, 9.081], [2.878, 5.903, 8.348], [8.716, 7.619, 9.728], [0.759, 0.532, 5.454], [5.803, 4.938, 5.996], [9.678, 7.114, 7.448], [4.8, 5.796, 12.158], [4.619, 0.954, 11.562], [9.866, 4.404, 7.607], [3.039, 8.357, 9.129], [9.974, 1.394, 11.894], [4.779, 7.23, 7.281], [6.358, 0.833, 6.428], [8.897, 0.322, 11.231], [8.28, 4.0, 5.598], [10.03, 7.358, 5.885], [0.396, 3.266, 5.5], [7.738, 0.859, 7.327], [6.108, 4.508, 10.11], [0.888, 8.255, 5.759], [6.811, 3.658, 6.19], [10.177, 7.248, 10.382], [2.764, 9.768, 11.282], [4.859, 0.7, 7.144], [0.009, 4.65, 9.051], [2.659, 7.173, 11.452], [2.207, 5.185, 12.994], [3.263, 0.778, 7.578], [5.808, 3.394, 9.024], [3.145, 4.646, 10.658], [3.914, 7.117, 8.624], [10.159, 9.804, 7.462], [6.057, 1.666, 11.382], [6.037, 6.415, 6.639], [4.265, 3.652, 8.605], [1.181, 2.938, 13.622], [6.052, 2.025, 9.801], [1.422, 3.804, 8.98], [3.165, 5.714, 11.843], [0.844, 1.93, 6.305], [7.196, 6.24, 7.798], [6.655, 10.052, 5.447], [10.175, 5.834, 5.318], [2.071, 1.714, 11.505], [0.458, 6.162, 9.446], [2.39, 1.992, 6.868], [0.663, 8.512, 10.439], [3.19, 0.752, 10.835], [7.415, 8.677, 5.841], [8.913, 9.374, 11.968], [9.308, 4.387, 10.143], [3.216, 0.917, 9.211], [9.21, 0.554, 7.974], [8.287, 7.394, 8.216], [0.902, 1.676, 12.639], [6.299, 2.237, 5.583], [8.869, 8.301, 5.197], [2.274, 8.447, 10.563], [10.222, 1.77, 7.504], [7.363, 6.061, 11.429], [7.374, 0.78, 11.575], [5.851, 5.88, 10.867], [7.6, 8.695, 7.483], [9.085, 0.39, 9.595], [2.43, 9.941, 7.108], [8.79, 5.205, 11.488], [5.739, 3.219, 19.55], [0.607, 8.764, 17.89], [5.79, 5.962, 19.97], [5.822, 9.506, 23.61], [5.809, 4.646, 18.117], [9.301, 8.511, 19.696], [2.323, 9.508, 23.612], [1.825, 4.602, 15.97], [4.094, 8.83, 17.935], [9.444, 9.963, 18.276], [6.046, 6.902, 15.849], [4.068, 7.103, 21.608], [0.66, 6.027, 18.066], [0.595, 0.745, 18.121], [4.066, 3.105, 23.184], [9.32, 7.067, 23.569], [0.57, 9.827, 21.799], [2.32, 4.254, 23.621], [0.759, 8.289, 14.735], [5.818, 1.812, 23.555], [2.289, 3.299, 19.783], [2.32, 0.442, 22.078], [0.562, 1.857, 21.599], [5.822, 0.443, 22.082], [4.066, 1.852, 21.598], [6.119, 7.826, 13.233], [9.321, 0.447, 22.085], [9.322, 9.51, 23.616], [9.272, 5.967, 19.87], [4.071, 9.825, 21.793], [7.57, 1.856, 21.602], [4.072, 8.359, 23.188], [0.531, 2.173, 19.514], [7.634, 2.16, 19.453], [0.568, 3.105, 23.189], [2.234, 4.731, 18.269], [5.815, 4.254, 23.612], [0.6, 7.383, 19.49], [7.566, 7.355, 19.526], [9.39, 4.752, 18.186], [7.573, 8.359, 23.189], [5.932, 8.525, 19.548], [5.818, 5.694, 22.088], [2.319, 5.694, 22.094], [4.118, 7.31, 19.44], [0.504, 3.525, 17.964], [0.571, 8.361, 23.194], [9.318, 1.814, 23.559], [7.397, 10.221, 14.311], [2.351, 8.471, 19.709], [4.061, 0.855, 17.92], [9.32, 5.697, 22.095], [7.573, 7.105, 21.607], [2.314, 9.929, 18.279], [9.263, 0.708, 19.928], [5.834, 0.692, 19.826], [7.571, 4.579, 21.802], [7.574, 9.828, 21.796], [2.354, 5.974, 19.951], [2.32, 7.066, 23.565], [7.258, 6.108, 17.993], [2.316, 1.812, 23.55], [0.569, 4.58, 21.807], [5.823, 7.063, 23.559], [5.729, 10.037, 18.159], [2.402, 0.701, 19.934], [4.066, 4.576, 21.796], [7.568, 3.108, 23.189], [9.318, 4.256, 23.621], [3.967, 2.138, 19.54], [9.32, 3.24, 19.813], [0.566, 7.108, 21.611], [5.576, 6.33, 14.256], [1.002, 0.355, 13.638], [8.022, 2.313, 14.968], [6.162, 2.839, 12.501], [7.714, 8.714, 13.358], [7.753, 0.726, 17.835], [3.501, 2.531, 14.916], [5.844, 0.676, 16.22], [2.178, 10.208, 16.142], [9.59, 10.368, 15.998], [7.9, 7.072, 16.293], [9.064, 5.752, 16.399], [4.602, 2.184, 16.398], [3.771, 3.298, 17.768], [6.848, 5.071, 14.158], [2.574, 4.072, 14.508], [7.831, 8.596, 17.538], [4.052, 5.865, 18.003], [8.779, 4.076, 12.628], [4.064, 5.146, 14.632], [7.428, 3.476, 13.667], [7.676, 0.75, 15.745], [7.681, 3.596, 18.004], [8.474, 7.786, 14.644], [5.734, 3.486, 16.316], [0.714, 9.919, 15.186]]}, "run_times": ["melt and quench of 2 cells with the learned potential PET-MAD, 64 runs (170 atoms): 3,708 to 6,446 s each on 4 vCPUs (AMD EPYC).", "r²SCAN relaxation, 128 runs (170 atoms): 111 to 1,023 s each on 16 vCPUs (AMD EPYC, Intel Xeon).", "HSE06 single point, 4 runs (170 atoms): 633 to 946 s each on 16 vCPUs (AMD EPYC, Intel Xeon)."]}